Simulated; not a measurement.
{"kind": "the pinning of a ferroelectric domain wall by a point defect", "material": "AlN", "phase": "wurtzite (P6₃mc), whose non-polar parent has flat hexagonal layers. That phase is assumed, and needn't be the stable one, nor switch in practice", "condition": "on its own relaxed lattice", "wall": "180° wall on (10-10), the zigzag inversion boundary IDB*", "defect": "Mg in place of Al, with a charge of −1", "site": "at (0.333, 0.667, 0) of the non-polar parent's cell", "method": "Plane-wave PAW DFT at 0 K, with no applied field and no zero-point energy, in our DFT code, whose builds are named with the runs below. The main method is r²SCAN+rVV10, on whose forces the structures were relaxed. The periodic cell has 216 sites and two walls, and is 24 Å long. Its vectors are held at the clean cell's, midway through a step. The defect repeats every 9.3 Å along the wall, one to 93 Å², and every energy is for that area. A uniform background balances its charge, with no correction. Its images make a charged sheet, whose field can attract a wall that is more polarisable than a domain. One wall was put at 4 places, 2.7 Å apart. At each, the defect began on its own site, wherever the switching had carried that, and its diffusion wasn't searched. Deep in a domain the defect lies 7.2 Å or more from either wall. Each time DFT relaxed it, the learned potential PET-MAD then relaxed 11 shaken copies, and DFT tried the lowest other forms that it found, and those from the wall's other places, if any. A wall's stated distance leaves out any slide or lean of under a fifth of a step. At its lowest place, the host's moves and any empty site count from a clean cell whose wall lies only about there, which can shift them by 0.1 Å or more. A climbing elastic band joins each place to the next. It began on the clean wall's path, and on another too where PET-MAD found a lower one from other orders of the moving rows. The wall was held flat, so that all the rows of atoms in one plane reverse together, and PET-MAD proposed the band's steps. A wall that moves row by row meets lower barriers. The values in r²SCAN, PBEsol, LDA and HSE06 are single points on the main method's structures, stretched to each one's own lattice, which tend to agree better than separate relaxations would. Our DFT code's energies are on a shifted 2×2×1 k-mesh, at a cutoff of 540 eV (510 in HSE06). Its search for lower electronic states was on for each of those points, which were closed shells, without spin.", "numerical_checks": "For 55 cases in AlN, GaN and ZnO, a cell of 1.5 or 2 times the area, with longer columns, changed 54 bindings by 0.012 eV on average (7% of their mean size, and 0.15 eV at most, though some under 0.04 eV rose by half or more), and one by 0.22 eV, or 46% (GaN's N vacancy with a charge of +3, which took another form in the wider cell). But the barrier through the defect, less the clean wall's, fell in 46 of the 47 that have one, on average by about 100% of its mean size, and in nine enough to change its sign. For three defects in PbTiO₃, at 2.25 times the area, those two changes were 27% and 87%. For six at HfO₂'s Pbca wall, at twice the area, they were 7% and 104%, and for a charged vacancy the second changed sign. At another of HfO₂'s (010) walls three bindings fell by 8 to 38%, most for a charged vacancy that had held the wall partway through a step. So barriers, and such bindings, hold only for the cell that is named. Other walls of fluorites, and the niobates, hadn't been compared so. In 16 cases VASP's bindings on the same structures differed by 4% on average. Three times as many shaken copies changed none of 15 defects in AlN, HfO₂ and PbTiO₃ by over 1 meV, but shakes can miss a lower form altogether. Only fluorites can have had such starts, and the method says if they did. ", "series": ["The 180° wall on (10-10), the zigzag inversion boundary IDB*, in AlN, on its own relaxed lattice, with a defect at (0.333, 0.667, 0) of the non-polar parent's cell, in a supercell of 216 sites, changing the defect", "The 180° wall on (10-10), the zigzag inversion boundary IDB*, in AlN, with Mg in place of Al, with a charge of −1, at (0.333, 0.667, 0) of the non-polar parent's cell, changing the biaxial strain", "The 180° wall on (10-10), the zigzag inversion boundary IDB*, in AlN, with Mg in place of Al, with a charge of −1, at (0.333, 0.667, 0) of the non-polar parent's cell, changing the cell's width"], "lab_check": "No measured barrier or binding energy was found, nor any directly measured wall energy, so those are unchecked. The main method met five of six marks on walls' structure and gap, which were set beforehand. At GaN's (10-10) wall one domain's Ga layers lie 7.5 pm along c from the other's N layers, against a measured 8 ± 1 (7% less), and the wall expands by 4.7 pm, against 0 ± 4, which is the miss (1.7% of the planes' spacing; Labat et al., doi:10.1021/acsnano.5b03857). That plane is lower than (11-20), as is seen. The gap there is unchanged within 0.4%, where luminescence suggests a fall of 0.55% (arXiv:1607.04036). That met its mark only barely, so small changes of a gap shouldn't be trusted. In GaN with 31% Sc, the steps between facing columns are 2% larger for the metals, and 15% smaller for N, than those imaged in a film that its authors modelled at that share (arXiv:2312.08645).", "frame": "The wall lies in the xy plane, with the domain A above it and B below, and a step moves it upwards, so that B grows. From the non-polar parent, A's cations are shifted against its anions towards +x, and B's towards −x, and at a 90° wall both towards +z as well. A row is a line of atoms along x.", "meanings": "The binding energy is how far the lowest of the wall's places lies below the defect deep in the domain that it prefers. It's about zero or negative for a defect that repels the wall. The highest climb is the largest rise from any place to a later one as the wall passes, where steps beyond those calculated are taken to have the clean barrier.", "binding_energy_eV": {"r²SCAN+rVV10": 0.083, "r²SCAN": 0.078, "PBEsol": 0.085, "LDA": 0.09, "HSE06": 0.083}, "energy_deep_in_B_less_that_deep_in_A_eV": {"r²SCAN+rVV10": 0.0, "r²SCAN": 0.0, "PBEsol": 0.0, "LDA": 0.0, "HSE06": 0.0}, "clean_wall's_barrier_eV": {"r²SCAN+rVV10": 3.109, "r²SCAN": 3.11, "PBEsol": 2.868, "LDA": 2.976, "HSE06": 3.071}, "barrier_of_the_step_through_the_defect_upwards_and_downwards_eV": {"r²SCAN+rVV10": [3.215, 3.008], "r²SCAN": [3.221, 3.019], "PBEsol": [2.98, 2.78], "LDA": [3.069, 2.862], "HSE06": [3.186, 2.981]}, "highest_climb_to_pass_the_defect_upwards_and_downwards_eV": {"r²SCAN+rVV10": [3.215, 3.253], "r²SCAN": [3.221, 3.252], "PBEsol": [2.98, 3.014], "LDA": [3.08, 3.119], "HSE06": [3.186, 3.215]}, "agreement": "The methods agree on the sign of the defect's binding energy to the wall, and span 13% of the largest value. Every method puts the barrier of the step through the defect, as the mean of its two directions, less the clean wall's within 0.02 of zero. The methods agree on the sign of the highest climb to pass the defect, in the harder direction, less the clean wall's barrier, and span 3% of the largest value.", "as_the_wall_passes": {"states": ["defect deep in A", "wall 3.6 Å below the defect", "top of band 1", "wall 0.9 Å below the defect", "top of band 2", "wall 1.8 Å above the defect", "top of band 3", "wall 4.5 Å above the defect", "defect deep in B"], "energies_eV": {"r²SCAN+rVV10": [0.0, -0.037, 3.171, -0.083, 3.132, 0.124, 3.123, 0.018, 0.0], "r²SCAN": [0.0, -0.038, 3.174, -0.078, 3.143, 0.123, 3.124, 0.018, 0.0], "PBEsol": [0.0, -0.032, 2.929, -0.085, 2.895, 0.115, 2.882, 0.016, 0.0], "LDA": [0.0, -0.032, 3.029, -0.09, 2.979, 0.117, 2.991, 0.016, 0.0], "HSE06": [0.0, -0.036, 3.133, -0.083, 3.103, 0.122, 3.086, 0.017, 0.0]}}, "in_r²SCAN+rVV10": {"clean_wall_energy_mJ_per_m2": 257, "single_domain": {"lattice_Å": {"a": 3.104, "c": 4.973}, "change_of_polarisation_as_the_wall_passes_by_Berry_phases_µC_per_cm2": 269.7}, "deep_in_A": {"Mg in place of Al": {"distances_to_the_nearest_counter_ions_Å": [2.01, 2.01, 2.02, 2.04, 3.05], "Bader_charge": 1.69}, "furthest_move_of_a_host_atom": "N, by 0.15 Å"}, "deep_in_B": {"Mg in place of Al": {"distances_to_the_nearest_counter_ions_Å": [2.01, 2.01, 2.02, 2.04, 3.05], "Bader_charge": 1.69}, "furthest_move_of_a_host_atom": "N, by 0.15 Å"}, "at_the_lowest_of_the_wall's_places": {"Mg in place of Al": {"distances_to_the_nearest_counter_ions_Å": [1.99, 1.99, 2.01, 2.11, 2.98], "Bader_charge": 1.69}, "furthest_move_of_a_host_atom": "N, by 0.14 Å"}}, "from_the_last_filled_level_to_the_first_empty_one_on_the_k-mesh_deep_in_A_deep_in_B_and_at_the_lowest_place_eV": {"about": "The charged sheet bends the bands across this cell, which can narrow these by 1 eV or more, and in a squat cell its images can widen them. So they're neither the crystal's gap nor a lone defect's level.", "r²SCAN+rVV10": [5.0, 5.0, 4.91], "HSE06": [5.78, 5.77, 5.68], "with_the_walls_and_no_defect": {"r²SCAN+rVV10": 5.5, "HSE06": 6.26}}, "structure_in_r²SCAN+rVV10": {"about": "The atoms within 3.9 Å of the defect at the lowest of the wall's places, in Å from it.", "atoms": ["Mg 0.000 0.000 0.000", "N -0.560 1.662 0.946", "N -0.560 -1.663 0.946", "N 0.002 0.000 -2.014", "N 2.112 0.000 -0.047", "Al 1.877 0.000 -1.884", "N -2.983 0.000 0.012", "Al -2.403 -1.568 0.878", "Al -2.403 1.568 0.878", "Al 0.074 -1.566 2.666", "Al 0.074 1.566 2.666", "Al 0.065 3.103 0.013", "Al 0.066 -3.103 0.013", "Al 2.570 1.539 0.845", "Al 2.570 -1.539 0.845", "Al -0.601 1.549 -2.760", "Al -0.601 -1.550 -2.760", "Al -3.063 0.000 -1.867", "N -0.510 0.000 3.569", "N -0.028 3.103 -1.883", "N -0.028 -3.104 -1.883", "N 1.978 1.553 2.663", "N 1.978 -1.553 2.663", "N 1.994 3.106 -0.007", "N 1.994 -3.106 -0.007"]}, "run_times": ["r²SCAN+rVV10 relaxation of the unit cell in our DFT code, with starts or steps proposed by the learned potential PET-MAD, and its Berry phases (4 atoms): 26 s on 8 vCPUs (AMD EPYC).", "r²SCAN+rVV10 relaxations and elastic bands of a clean wall in our DFT code, with starts or steps proposed by the learned potential PET-MAD (36 atoms): 259 s on 8 vCPUs (AMD EPYC).", "r²SCAN+rVV10 single points in our DFT code, with a search for lower electronic states, 3 runs (36 to 216 atoms): 39 to 656 s each on 8 vCPUs (AMD EPYC).", "r²SCAN+rVV10 relaxations and elastic bands of the clean wall in the defect's cell, in our DFT code, with starts or steps proposed by the learned potential PET-MAD (216 atoms): 1,138 s on 16 vCPUs (AMD EPYC).", "r²SCAN+rVV10 relaxations of the defect with the wall at one place, in our DFT code, with starts or steps proposed by the learned potential PET-MAD, 6 runs (216 atoms): 116 to 173 s each on 8 vCPUs (AMD EPYC).", "r²SCAN+rVV10 relaxations in our DFT code, where the defect's forms at the wall's places differed, from each other's: 5 s on 8 vCPUs (AMD EPYC).", "r²SCAN+rVV10 elastic bands of one step of the wall, in our DFT code, with starts or steps proposed by the learned potential PET-MAD, 3 runs (216 atoms): 1,005 to 1,613 s each on 8 vCPUs (AMD EPYC).", "r²SCAN relaxation of the unit cell in our DFT code, with starts or steps proposed by the learned potential PET-MAD, and its Berry phases (4 atoms): 22 s on 8 vCPUs (AMD EPYC).", "r²SCAN single points in our DFT code, with a search for lower electronic states, 2 runs (216 atoms): 166 to 328 s each on 8 vCPUs (AMD EPYC).", "PBEsol relaxation of the unit cell in our DFT code, with starts or steps proposed by the learned potential PET-MAD, and its Berry phases (4 atoms): 20 s on 8 vCPUs (AMD EPYC).", "PBEsol single points in our DFT code, with a search for lower electronic states, 2 runs (216 atoms): 149 to 244 s each on 8 vCPUs (AMD EPYC).", "LDA relaxation of the unit cell in our DFT code, with starts or steps proposed by the learned potential PET-MAD, and its Berry phases (4 atoms): 17 s on 8 vCPUs (AMD EPYC).", "LDA single points in our DFT code, with a search for lower electronic states, 2 runs (216 atoms): 111 to 226 s each on 8 vCPUs (AMD EPYC).", "HSE06 relaxation of the unit cell in our DFT code, with starts or steps proposed by the learned potential PET-MAD (4 atoms): 19 s on 8 vCPUs (AMD EPYC).", "HSE06 single points in our DFT code, with a search for lower electronic states, 2 runs (216 atoms): 57 to 112 s each on one H200."]}